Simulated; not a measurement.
{"formula": "Ge2SiO6", "space_group": "C2/c", "property": "point defect", "of": {"defect": "Si on Ge's site"}, "method": {"name": "DD-RSH-CAM supercell at one k-point, with the atoms held where r²SCAN left them after a search in PBEsol, and corrected for its size", "program": "VASP 6.6.1, with our DFT code for the band gap and the permittivities, and pydefect 0.10.1 for the correction"}, "notes": ["Charges from +2 to −2 were calculated, in a supercell of 72 atoms whose images lie 10.6 Å apart. There, at one mean-value k-point, away from Γ, VASP relaxed 15 defect structures with PBEsol, and then, with r²SCAN, the best at each charge that the defect held. A relaxation stops, often at its first step in the second functional, once it is predicted to gain under 4 meV more in the first or 8 meV in the second, and that gain is counted. One that runs out of steps may have up to 50 meV left. The size correction (after Kumagai and Oba) uses a static permittivity of 4.0 to 5.1 by axis.", "An electron that might trap itself beside it wasn't sought. Only the nearest neighbours are listed, so longer bonds may be left out.", "In our tests on nine oxides of Zn, Cd or main-group metals, DD-RSH-CAM's gap was always wider than the measured one, by 0.7 eV on average. So this gap may be too wide, and levels may lie nearer one edge or both than is given.", "The remaining notes are on the crystal's structure and ground state.", "The crystal's structure is within 0.1 Å of space group Ibam.", "The gap in r²SCAN is typically 20 to 30% too narrow, by our tests."], "caution": "Some of these results are doubtful; see the notes after them.", "values": {"host_band_gap_eV": 9.04, "stable_charges": null, "transition_levels": [{"charges": "+1/0", "above_valence_band_eV": null, "below_conduction_band_eV": null}]}, "structure": {"cell": {"a": 10.689, "b": 11.198, "c": 5.162, "beta": 118.77}, "sites": [["Ge", "8f", 0.2495, 0.0839, 0.378], ["Si", "4e", 0, 0.2509, 0.25], ["O", "8f", 0.0983, 0.3329, 0.537], ["O", "8f", 0.0989, 0.169, 0.1604], ["O", "8f", 0.2485, 0.0496, 0.7076]], "relaxed_in": "r²SCAN", "starting_structure": "a calculated one from the Alexandria database"}, "ground_state": {"method": "r²SCAN", "program": "our DFT code", "energy_above_hull_meV_per_atom": 76, "magnetic_order": "none"}, "notes_on_the_results": {"notes": ["VASP then ran DD-RSH-CAM on two of the defect's structures and on the perfect cell, with the atoms held. Those are the states that were stable in r²SCAN or might become so, and the hybrid hasn't tested any other charge. The valence-band top is the perfect cell's highest level, moved by r²SCAN's step from its k-point to the true top, and the gap of 9.0 eV is DD-RSH-CAM's by our DFT code. DD-RSH-CAM's share of exact exchange falls from 100% at short range to 40% at long range, which is the inverse of the crystal's electronic permittivity, and is half way between at 0.4 Å.", "The study in r²SCAN has these doubts. A hole traps itself beside it by 0.76 eV, and in the perfect crystal by 0.78 eV, so the defect hardly binds it, and the energy and levels at a charge of +1 aren't counted. The hybrid ran only on its structures, so a level beside a charge of +1 isn't settled here either.", "As the Fermi level rises through the gap, the defect's charge seems to go from +1 to 0. (+1/0) isn't settled, and came out 1.65 eV above the valence-band top and 7.38 eV below the conduction-band bottom. No negative state was found to be stable in the gap.", "Counting from the valence-band top, the study from r²SCAN's energies, in HSE06's gap of 5.9 eV, has (+1/0) at 0.76 eV. That puts (+1/0) 5.14 eV below HSE06's conduction-band bottom. That study's energy at a charge of +1 isn't plain r²SCAN's, whose self-interaction tends to spread a carrier. The trapped hole's energy is taken from its orbital, as calculated in the same structure without that carrier. Not all of that study's levels are settled.", "At a charge of 0, it has 4 O at 1.62 Å, where Ge had 4 O at 1.74 Å. At a charge of +1, with one unpaired electron and 78% of the atoms' spin on one O, it has 4 O at 1.59 to 1.71 Å, where Ge had 4 O at 1.74 Å.", "At a charge of +1, DD-RSH-CAM leaves a force of 1.9 eV/Å, net of any in the perfect cell, on an atom, so that state might gain up to some tenths of an eV by relaxing. With self-interaction taken out, the study in r²SCAN traps a hole 0.76 eV from the valence-band top, at a charge of +1. Methods can differ by half an eV or more on such a carrier, even on one structure."], "on_the_method": {"known_error": "This sort of defect wasn't checked systematically, but donors' levels deeper than 0.1 eV were 0.4 eV from measured ones on average, and anion vacancies' 0.2 eV."}}, "run_times": {"this_property": ["Our DFT code, r²SCAN DFPT permittivity and Born charges with their ground state (18 atoms, 45 k-points, further k-points of its own for the field's response): 22 s on 16 vCPUs (AMD EPYC).", "Our DFT code, RPA@r²SCAN dielectric matrix at one q-point with its ground state (18 atoms, 2 k-points, 1,130 empty bands, 150 eV screening cutoff): 23 s on 16 vCPUs (AMD EPYC).", "Our DFT code, DD-RSH-CAM single point (18 atoms, 18 k-points): 41 s on 16 vCPUs (AMD EPYC).", "Our DFT code, DD-RSH-CAM's screened stand-in single point with band energies (18 atoms, 18 k-points, bands at 1 k-point): 40 s on 16 vCPUs (Intel Xeon).", "Our DFT code, r²SCAN single point, 2 runs (18 atoms): 11 s (45 k-points) and 33 s (144 k-points) on 4 vCPUs (Intel Xeon).", "Our DFT code, HSE06 single point with band energies (18 atoms, 18 k-points, bands at 1 k-point): 44 s on 16 vCPUs (AMD EPYC).", "Our DFT code, r²SCAN single point with band energies (18 atoms, 81 k-points, bands at 4 k-points): 22 s on 4 vCPUs (Intel Xeon Platinum 8488C).", "Our DFT code, r²SCAN DFPT Γ-point phonons, permittivity and Born charges with their ground state (18 atoms, 45 k-points, further k-points of its own for the field's response): 25 s on 16 vCPUs (AMD EPYC).", "pydefect, finite-size charge corrections, 18 runs: 2 to 6 s each on 4 vCPUs, summing to 63 s.", "Its runs, timed or not, include those on the perfect crystal, and the semilocal search for the defect's structures."]}}